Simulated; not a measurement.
{"material": "amorphous Ta₇₀Hf₂₂Nb₈ oxide", "nominal_atomic_percent": {"Hf": 6.49, "Nb": 2.36, "O": 70.5, "Ta": 20.65}, "how_its_cells_were_made": "The learned potential PET-MAD-S 1.6 cooled 6 melts of about 100 atoms (starting temperature 4300 to 4500 K) at 94 to 99 K/ps, with its pressure corrected to DFT's, to 45% of their starting temperature, and then to 300 K in a few ps. VASP, in r²SCAN+rVV10 without spin, then relaxed each glass's atoms and volume at 0 K. Springs kept the hot anions from pairing. So fast a quench leaves more disorder than a real glass has, and the composition may really crystallise or unmix.", "cell": "Number 1 of 6. One cell's values scatter about the glass's.", "atoms_in_the_cell": {"Hf": 7, "Nb": 2, "O": 69, "Ta": 20}, "structure": {"method": "A learned potential's quench, last relaxed in r²SCAN+rVV10 by our DFT code.", "cubic_cell_side_angstrom": 11.041, "positions_angstrom": {"Hf": [[0.55, 5.21, 5.21], [0.67, 8.37, 4.79], [2.92, 3.05, 5.44], [8.58, 3.42, 3.52], [10.64, 7.28, 1.89], [8.79, 4.49, 6.58], [0.17, 3.57, 8.56]], "Nb": [[5.69, 0.93, 3.23], [5.47, 2.97, 0.17]], "O": [[5.35, 6.94, 3.67], [6.84, 10.66, 3.73], [10.12, 8.63, 0.4], [8.99, 6.26, 1.13], [5.2, 4.32, 9.8], [7.85, 9.56, 1.57], [10.33, 4.4, 10.23], [1.47, 7.81, 1.44], [3.49, 3.7, 0.43], [10.58, 5.03, 7.18], [1.12, 2.68, 1.33], [3.55, 7.99, 6.74], [5.78, 4.03, 1.72], [5.98, 7.63, 8.6], [8.51, 0.85, 10.42], [0.64, 3.05, 6.25], [10.38, 2.13, 3.36], [9.71, 4.66, 4.64], [9.04, 3.27, 8.27], [10.9, 0.19, 0.13], [10.33, 8.84, 6.1], [0.47, 1.68, 9.04], [10.42, 8.98, 3.19], [8.98, 2.59, 5.6], [5.38, 10.56, 7.32], [3.77, 2.14, 7.01], [5.95, 7.65, 5.92], [1.69, 4.11, 3.82], [10.51, 10.05, 8.83], [8.44, 0.65, 7.66], [6.86, 4.83, 7.31], [1.82, 9.99, 5.04], [7.52, 5.63, 9.92], [9.4, 0.26, 1.99], [2.72, 0.11, 8.49], [1.63, 9.11, 9.96], [1.69, 1.53, 4.66], [1.05, 6.97, 6.27], [10.97, 0.45, 6.64], [4.16, 1.51, 4.32], [6.18, 1.91, 8.45], [4.18, 5.6, 8.08], [7.79, 9.45, 9.87], [7.17, 5.08, 3.96], [4.51, 4.09, 4.61], [8.48, 6.45, 6.12], [4.15, 6.67, 10.54], [3.78, 9.11, 0.49], [0.22, 5.27, 1.86], [2.38, 0.36, 0.03], [9.39, 0.03, 4.74], [7.29, 3.16, 10.63], [2.7, 7.58, 4.25], [2.01, 4.15, 8.86], [8.06, 8.22, 3.9], [7.9, 9.26, 7.22], [5.28, 10.43, 9.79], [4.37, 1.64, 10.16], [4.34, 9.95, 4.49], [3.95, 0.03, 2.3], [6.85, 2.31, 3.56], [8.84, 3.56, 1.61], [5.7, 1.23, 1.22], [2.45, 4.91, 6.21], [0.1, 6.68, 3.87], [1.98, 5.66, 0.23], [3.47, 5.37, 2.43], [1.32, 11.04, 2.59], [2.08, 6.78, 9.09]], "Ta": [[2.6, 6.51, 7.33], [7.26, 6.88, 4.84], [2.74, 0.08, 3.93], [4.15, 10.95, 0.32], [10.67, 1.68, 5.3], [4.48, 0.9, 8.24], [6.51, 9.39, 8.5], [1.14, 10.98, 9.56], [8.77, 4.75, 0.11], [0.14, 1.13, 1.77], [6.08, 5.72, 8.7], [9.63, 10.16, 7.19], [4.28, 8.17, 4.93], [3.28, 5.01, 10.01], [1.81, 4.43, 1.84], [7.96, 1.85, 8.97], [2.52, 7.78, 10.93], [8.72, 9.99, 3.34], [9.01, 10.09, 0.19], [5.1, 5.07, 3.2]]}}, "density": {"method": "The volume that VASP's r²SCAN+rVV10 gave after the learned potential's quench.", "known_error": "It was 4% from the measured density (root mean square) in 45 oxide glasses and dense films.", "g_per_cm3": 7.6}, "thermal_conductivity": {"method": "Calculated by the harmonic theory of Allen and Feldman, in r²SCAN+rVV10 without spin, by our plane-wave PAW DFT code. That relaxed the cell's atoms again at its volume, to 0.003 eV/Å, and found its force constants by perturbation theory, at 500 eV and Γ. They were interpolated to 4×4×4 wavevectors, with the long-ranged forces of the Born charges. A mode's diffusivity sums its couplings to the others by the heat flux, and we gave that sum's delta function a Gaussian's standard deviation of 1.1 meV, which is four spacings of the lower half of the modes. The modes have Bose–Einstein statistics, and the structure is frozen at every temperature. Anharmonicity, the long free paths of sound waves, any electrons' heat and a film's interfaces are left out.", "known_error": "It usually reads low, and it failed its check on films. For about 55 bulk oxide glasses at room temperature, it gave a median 0.8 of the measured value, and 0.65 to 1.1 for eight in ten. About a quarter of those were measured as diffusivities, which we multiplied by our own heat capacities. For 19 oxide and nitride films the median was 0.8 too, but that range was 0.5 to 1.6, and it predicted the changes between one laboratory's films no better than assuming none. In–Zn and In–Ga–Zn oxides read 0.45 to 0.75, and no oxide of Hf or Zr could be checked. Other temperatures are nearly unchecked, and the cold values can be much lower still, as Si₃N₄'s was at 100 K.", "cautions": ["Some of these results are doubtful; see the notes after them."], "at_300_k_w_per_m_k": 0.706, "along_x_y_and_z_at_300_k_w_per_m_k": [0.71, 0.738, 0.669], "by_temperature_w_per_m_k": {"100 K": 0.365, "150 K": 0.491, "200 K": 0.584, "250 K": 0.653, "300 K": 0.706, "400 K": 0.776, "500 K": 0.818, "600 K": 0.845}, "notes_on_the_results": {"cautions": ["In this cell, some interpolated modes away from Γ are imaginary, and are left out."]}}, "dielectric_response": {"method": "Perturbation theory in r²SCAN+rVV10 by our DFT code, on a shifted 2×2×2 mesh, with the ions' part from the harmonic modes at Γ. One soft mode can dominate that part in a cell.", "known_error": "These weren't themselves checked against measurements. In 356 oxide cells both constants were a median 2% above those of a method in VASP, whose static constant erred by about 25% against measured oxides. That one was 1.6 to 1.8 times too high for five of nine films with much La or Zr, and only 0.4 to 0.6 of the four highest measured constants, those of Nb₂O₅, SrTa₂O₆, LaLuO₃ and a bismuth borate.", "electronic_dielectric_constant": 4.28, "static_dielectric_constant": 17.9, "mean_born_charges_e": {"Hf": 5.47, "Nb": 5.98, "O": -2.46, "Ta": 5.96}}, "run_times": ["r²SCAN+rVV10 relaxation, perturbation theory with a field and Allen–Feldman sums in our DFT code (98 atoms): 568 s on 16 vCPUs (AMD EPYC)."]}